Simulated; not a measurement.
{"formula": "MnMoO4", "space_group": "P2/c", "property": "orbital make-up of the electronic states", "method": {"name": "r²SCAN+U (U = 1.7 eV on Mn and 2.7 eV on Mo), with Löwdin's projections of the states", "program": "our DFT code", "known_error": "In our tests on eleven compounds of Cr to Ni, VASP's U, which acts on other orbitals than our DFT code's, gave the d states 1 to 9 points more of the valence edge, in one made the lowest empty state another band's, and moved the d states' centre up by up to 0.4 eV and the anion's p down by up to 0.6 in the five where those were compared, while another choice of orbitals often changes a share by 10 to 60% of itself."}, "notes": ["Our DFT code projects the states on free atoms' orbitals, made orthogonal by Löwdin's method, and our own script averages over energy, so counts and shares are approximate.", "A shell's centre is the mean energy of the middle 80% of its filled states, over all its element's atoms, and its marks are the means around their 10% and 90% points. Its count includes its share of the bonds, so a formally empty shell has one too.", "What a shell has below the lowest energy that is counted, as in the 2s bands of N, O and F, is left out, so its count can be short.", "Energies are from the valence-band top, and states are counted down to −12 eV. A shell may have gaps between its marks, so its centre is a mean and needn't be a level. Weight in a distant band can pull a mark far out, and the centre too.", "The U lowers the filled states of the shell that it acts on and raises the empty ones, so these figures depend on its size.", "The shares of the highest filled and the lowest empty state are means over any states that are degenerate with them. Those within 0.3 eV can differ, since a flatter band nearby can outweigh that state.", "The rest of the states lies in shells that aren't named, such as most elements' outer s, or in no orbital, as between the atoms. Most metals' empty p shells aren't projected on, so their neighbours' counts and shares take in part of that weight.", "The remaining notes are on the crystal's structure and ground state.", "In our tests on oxides of divalent Mn or Ni, the gap in r²SCAN with a U was mostly too narrow, by up to 1.8 eV.", "r²SCAN+U can choose the wrong magnetic order, or give one to a crystal that really has none."], "values": {"filled_shells": {"Mn 3d": {"electrons_per_atom": 5.1, "centre_eV": -2.3, "lower_mark_eV": -5.0, "upper_mark_eV": -0.3}, "Mo 4d": {"electrons_per_atom": 3.3, "centre_eV": -5.17, "lower_mark_eV": -6.6, "upper_mark_eV": -2.3}, "O 2p": {"electrons_per_atom": 4.9, "centre_eV": -3.68, "lower_mark_eV": -6.1, "upper_mark_eV": -1.5}}, "shares_within_0.3_eV_of_the_valence_band_top_percent": {"Mn 3d": 49, "O 2p": 40, "Mo 4d": 7, "the rest": 4}, "shares_within_0.3_eV_of_the_conduction_band_bottom_percent": {"Mo 4d": 66, "O 2p": 24, "Mn 3d": 4, "the rest": 6}, "shares_of_the_highest_filled_state_percent": {"O 2p": 47, "Mn 3d": 43, "Mo 4d": 7, "the rest": 2}, "shares_of_the_lowest_empty_state_percent": {"Mo 4d": 68, "O 2p": 20, "Mn 3d": 3, "the rest": 8}}, "structure": {"cell": {"a": 4.804, "b": 5.764, "c": 4.959, "beta": 90.62}, "sites": [["Mn", "2e", 0, 0.1868, 0.25], ["Mo", "2f", 0.5, 0.6864, 0.25], ["O", "4g", 0.2481, 0.1242, 0.6015], ["O", "4g", 0.2874, 0.3967, 0.0542]], "relaxed_in": "r²SCAN+U (U = 1.7 eV on Mn and 2.7 eV on Mo)", "starting_structure": "a calculated one from the Materials Project"}, "ground_state": {"method": "r²SCAN+U", "program": "our DFT code", "energy_above_hull_meV_per_atom": 0, "magnetic_order": "antiferromagnetic"}, "run_times": {"this_property": ["Our DFT code, r²SCAN+U single point with density of states (24 atoms, 75 k-points, 660-point k-mesh for the density of states, spin-polarised): 40 s on 16 vCPUs (AMD EPYC)."]}}